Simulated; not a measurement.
{"formula": "Bi3TiTaO9", "space_group": "P2_1", "property": "refractive index and optical absorption", "method": {"name": "r²SCAN with spin–orbit coupling, by independent particles, with the shift that would give HSE06's gap without the coupling, and without excitons, local fields or phonons", "program": "dft", "known_error": "In our tests it missed 15 measured gaps of compounds of Tl, Pb or Bi by 0.4 eV on average, mostly too low, and eight refractive indices were 4% too high."}, "notes": ["Each transition is smeared by 0.1 eV, which limits how well an onset is placed.", "The onsets share the error of HSE06's gap. In our tests on 35 oxides of early transition metals to which it gave over 4 eV, HSE06's gap was always wider than the measured one, mostly an edge of absorption, by 1.0 eV on average.", "The remaining notes are on the crystal's structure and ground state.", "With spin–orbit coupling a gap in r²SCAN is usually too narrow, so it needn't be nearer the real one than the gap without."], "values": {"refractive_index_at_long_wavelengths": 2.37, "electronic_permittivity": 5.61, "refractive_index_at_589_nm": 2.45, "refractive_index_at_589_nm_by_polarisation": {"nearly perpendicular to the ab plane": 2.43, "along b": 2.45, "at 7° from a": 2.49}, "birefringence_at_long_wavelengths": 0.056, "birefringence_at_589_nm": 0.065, "abbe_number": 22, "onset_of_direct_absorption_at_1_per_μm_eV": 4.11, "onset_above_band_gap_eV": 0.31, "onset_of_direct_absorption_at_10_per_μm_eV": 4.58, "direct_absorption_at_589_nm_per_μm": 0, "efficiency_of_an_ideal_solar_cell_0.5_μm_thick_by_direct_absorption_percent": 0.0}, "structure": {"cell": {"a": 5.39, "b": 5.445, "c": 12.974, "beta": 101.76}, "sites": [["Bi", "2a", 0.0257, 0, 0.1004], ["Bi", "2a", 0.2587, 0.0091, 0.501], ["Bi", "2a", 0.428, 0.9932, 0.8985], ["Ti", "2a", 0.3341, 0.5609, 0.6762], ["Ta", "2a", 0.1654, 0.5642, 0.3262], ["O", "2a", 0.0316, 0.5666, 0.1822], ["O", "2a", 0.0321, 0.7985, 0.631], ["O", "2a", 0.0965, 0.2993, 0.6324], ["O", "2a", 0.2395, 0.77, 0.9994], ["O", "2a", 0.2605, 0.2704, 0.9995], ["O", "2a", 0.3236, 0.6019, 0.4973], ["O", "2a", 0.3406, 0.5747, 0.8136], ["O", "2a", 0.3678, 0.8788, 0.3295], ["O", "2a", 0.4702, 0.3763, 0.3309]], "relaxed_in": "r²SCAN", "starting_structure": "a guess, made by putting other elements into another crystal's structure, and relaxing or resizing it with learned potentials"}, "ground_state": {"method": "r²SCAN", "program": "dft", "energy_above_hull_meV_per_atom": 0, "magnetic_order": "none"}, "notes_on_the_results": {"notes": ["Every transition is moved up by 1.06 eV, which without the coupling would make the least direct gap 4.29 eV, as in HSE06. The coupling narrows r²SCAN's least direct gap by 0.28 eV, to 2.95 eV, which the shift makes 4.02 eV. It narrows r²SCAN's band gap by 0.29 eV, and the same change turns the 4.09 eV in HSE06 into 3.80 eV.", "Some polarisation reaches 1 per μm at 4.03 eV, and at 4.17 eV all of them do, a spread of 0.14 eV. The first polarisation lies nearly perpendicular to the ab plane and the last along b, 90° apart.", "Up to 11 eV, the mean ε₂, smoothed, has peaks of 9.2 at 5.7 eV and 7.1 at 8.7 eV.", "Without the coupling, by the same functional and shift, absorption would reach 1 per μm at 4.32 eV, which is 0.23 eV above its band gap of 4.09 eV; the spread between polarisations would be 0.19 eV; the index at 589 nm would be 2.40; the Abbe number would be 25.0; a film's efficiency would be 0.0%.", "HSE06's own gap with the coupling is 3.60 eV, where this spectrum takes 3.80.", "The remaining notes are on the crystal's structure and ground state.", "Without spin–orbit coupling, a wide gap in r²SCAN of an oxide of Bi is typically within about 10% of the measured edge of absorption."]}, "run_times": {"this_property": ["r²SCAN single point (28 atoms, 30 k-points): 30 s on 4 vCPUs (AMD EPYC).", "HSE06 single point with band energies (28 atoms, 18 k-points, bands at 9 k-points): 2.2 min on 16 vCPUs (AMD EPYC).", "r²SCAN+SOC single point with band energies (28 atoms, 30 k-points, with a search for the band edges over many further k-points): 54 s on 16 vCPUs (AMD EPYC).", "r²SCAN+SOC single point with independent-particle optics (28 atoms, 60 k-points, 480-point k-mesh for the optics, 204 empty bands): 44 min on 32 vCPUs (AMD EPYC).", "r²SCAN single point with independent-particle optics (28 atoms, 60 k-points, 480-point k-mesh for the optics, 102 empty bands): 5.7 min on 16 vCPUs (AMD EPYC).", "r²SCAN single point with independent-particle optics (28 atoms, 48 k-points, 102 empty bands): 16 min on 4 vCPUs (AMD EPYC).", "Together these used 27 vCPU-hours."]}}